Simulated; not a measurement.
{"formula": "Rb2MgNpS4", "space_group": "P2/m", "property": "orbital make-up of the electronic states", "method": {"name": "r²SCAN+rVV10, with Löwdin's projections of the states", "program": "our DFT code", "known_error": "In our tests on 61 crystals, our DFT code and VASP agreed within 0.05 eV on a centre and 1 point on a share nine times in ten, but another choice of orbitals often changes a share by 10 to 60% of itself, and typically moves a centre by 0.1 eV, or by 0.3 for an early metal's d and 0.7 for a metal's p."}, "notes": ["Our DFT code projects the states on free atoms' orbitals, made orthogonal by Löwdin's method, and our own script averages over energy, so counts and shares are approximate.", "A shell's centre is the mean energy of the middle 80% of its filled states, over all its element's atoms, and its marks are the means around their 10% and 90% points. Its count includes its share of the bonds, so a formally empty shell has one too.", "Energies are from the valence-band top, and states are counted down to −12 eV, or −17 for Rb 4p, Np 6d and S 3p. A shell may have gaps between its marks, so its centre is a mean and needn't be a level. Weight in a distant band can pull a mark far out, and the centre too.", "In reality the 5f states of Np are much changed by spin–orbit coupling and by correlation, which are left out, so their figures are only a rough guide.", "The shares of the highest filled and the lowest empty state are means over any states that are degenerate with them. Those within 0.3 eV can differ, since a flatter band nearby can outweigh that state.", "The rest of the states lies in shells that aren't named, such as most elements' outer s, or in no orbital, as between the atoms. Most metals' empty p shells aren't projected on, so their neighbours' counts and shares take in part of that weight.", "The d shell of Np is wide enough to take in part of the neighbours' states, so its weight in the filled states can be too high.", "These states are calculated without spin–orbit coupling, which would split Rb 4p.", "The remaining notes are on the crystal's structure and ground state.", "A partly filled 5f shell has several states in r²SCAN, and a calculation can end in one that is up to 0.1 eV per atom above the lowest, with another gap and another ranking of the magnetic orders.", "The ground state's moments on neptunium are the spins alone, without the orbital moments that spin–orbit coupling brings. The real moments on neptunium, and their order, may be quite different, or they may vanish.", "r²SCAN puts the filled 5f levels of neptunium too high and the empty ones too low, so the real gap may be much wider than r²SCAN's.", "With spin–orbit coupling a gap in r²SCAN+rVV10 is usually too narrow, so it needn't be nearer the real one than the gap without.", "r²SCAN+rVV10 can choose the wrong magnetic order, or give one to a crystal that really has none."], "structure": {"cell": {"a": 6.757, "b": 4.035, "c": 7.935, "beta": 107.02}, "sites": [["Rb", "1a", 0, 0, 0], ["Rb", "1e", 0.5, 0.5, 0], ["Mg", "1f", 0, 0.5, 0.5], ["Np", "1g", 0.5, 0, 0.5], ["S", "2m", 0.2291, 0, 0.6854], ["S", "2n", 0.2658, 0.5, 0.3074]], "relaxed_in": "r²SCAN+rVV10", "starting_structure": "a calculated one from the Alexandria database"}, "values": {"filled_shells": {"Rb 4p": {"electrons_per_atom": 6.0, "centre_eV": -10.74, "lower_mark_eV": -11.5, "upper_mark_eV": -10.4}, "Np 6d": {"electrons_per_atom": 2.3, "centre_eV": null, "lower_mark_eV": null, "upper_mark_eV": -1.6}, "Np 5f": {"electrons_per_atom": 3.9, "centre_eV": -0.66, "lower_mark_eV": -1.9, "upper_mark_eV": -0.1}, "S 3p": {"electrons_per_atom": 4.9, "centre_eV": -1.88, "lower_mark_eV": -3.2, "upper_mark_eV": -0.8}}, "shares_within_0.3_eV_of_the_valence_band_top_percent": {"Np 5f": 73, "S 3p": 24, "Np 6d": 1, "the rest": 2}, "shares_within_0.3_eV_of_the_conduction_band_bottom_percent": {"Np 5f": 82, "S 3p": 12, "Np 6d": 2, "the rest": 4}, "shares_of_the_highest_filled_state_percent": {"Np 5f": 62, "S 3p": 36, "the rest": 1}, "shares_of_the_lowest_empty_state_percent": {"Np 5f": 83, "Np 6d": 7, "S 3p": 7, "the rest": 3}}, "ground_state": {"method": "r²SCAN+rVV10", "program": "our DFT code", "energy_above_hull_meV_per_atom": 22, "magnetic_order": "antiferromagnetic"}, "notes_on_the_results": {"notes": ["Part of Np 6d lies far down, among the s bands, which pull its lower mark down to −11.9 eV, and can pull its centre too, which comes out at −4.21 eV, so neither is given as a value.", "The highest energy at which Rb 4p holds most of the states is −10.09 eV, and the next band begins 6.00 eV above that."]}, "run_times": {"this_property": ["Our DFT code, r²SCAN+rVV10 single point with density of states (16 atoms, 4×4×4 k-mesh, 576-point k-mesh for the density of states, spin-polarised): 3.3 min on 16 vCPUs (Intel Xeon)."]}}